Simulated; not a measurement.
{"formula": "Ca2Al2Sn2O9", "space_group": "Pbcn", "property": "point defect", "of": {"defect": "Ca vacancy"}, "method": {"name": "HSE06 supercell at one k-point, with the atoms held where r²SCAN left them after a search in PBEsol, and corrected for its size", "program": "VASP 6.6.1, with our DFT code for the band gap and the permittivities, and pydefect 0.10.1 for the correction", "known_error": "This sort of defect wasn't checked systematically, but donors' levels deeper than 0.1 eV were 0.3 eV from measured ones on average, and anion vacancies' 0.5 eV; it binds localised holes less deeply than our study in r²SCAN, by up to 2 eV in the widest gaps."}, "notes": ["Charges from +4 to −2 were calculated, in a supercell of 120 atoms whose images lie 10.5 Å apart. There, at one mean-value k-point, away from Γ, VASP relaxed 56 defect structures with PBEsol, and then, with r²SCAN, the best at each charge that the defect held. A relaxation stops, often at its first step in the second functional, once it is predicted to gain under 4 meV more in the first or 8 meV in the second, and that gain is counted. One that runs out of steps may have up to 50 meV left. The size correction (after Kumagai and Oba) uses a static permittivity of 9.0 to 9.9 by axis.", "VASP then ran HSE06 on four of the defect's structures and on the perfect cell, with the atoms held. Those are the states that were stable in r²SCAN or might become so, and the hybrid hasn't tested any other charge. The valence-band top is the perfect cell's highest level, moved by r²SCAN's step from its k-point to the true top, and the gap of 4.8 eV is HSE06's by our DFT code. These values leave out spin–orbit coupling, which hardly changes the ground state's gap.", "At a charge of 0 or above, the vacancy's holes can bond the anions around it in many ways. So further starting structures brought those anions together, or moved one towards the empty site. The most promising new structures, if any, were also relaxed in r²SCAN, and count where it finds them clearly lower. A still lower one isn't ruled out.", "Only the nearest neighbours are listed, so longer bonds may be left out.", "The remaining notes are on the crystal's structure and ground state.", "The gap in r²SCAN is typically 20 to 30% too narrow, by our tests."], "caution": "Some of these results are doubtful; see the notes after them.", "values": {"host_band_gap_eV": 4.84, "stable_charges": null, "transition_levels": [{"charges": "+2/+1", "above_valence_band_eV": null, "below_conduction_band_eV": null}, {"charges": "+1/-1", "above_valence_band_eV": null, "below_conduction_band_eV": null}, {"charges": "-1/-2", "above_valence_band_eV": 1.45, "below_conduction_band_eV": 3.39}]}, "structure": {"cell": {"a": 8.995, "b": 5.5, "c": 14.914}, "sites": [["Ca", "8d", 0.0669, 0.1376, 0.1459], ["Al", "8d", 0.1568, 0.3093, 0.5286], ["Sn", "8d", 0.1554, 0.3661, 0.834], ["O", "4c", 0, 0.4732, 0.25], ["O", "8d", 0.0146, 0.2279, 0.9259], ["O", "8d", 0.1618, 0.3089, 0.4095], ["O", "8d", 0.1674, 0.0353, 0.7723], ["O", "8d", 0.2271, 0.4199, 0.0717]], "relaxed_in": "r²SCAN", "starting_structure": "a measured one from the Crystallography Open Database"}, "ground_state": {"method": "r²SCAN", "program": "our DFT code", "energy_above_hull_meV_per_atom": 0, "magnetic_order": "none"}, "notes_on_the_results": {"notes": ["As the Fermi level rises through the gap, the defect's charge seems to go from +2 to +1, then −1, then −2. (+2/+1) isn't settled, and came out 0.79 eV above the valence-band top and 4.05 eV below the conduction-band bottom. (+1/−1) isn't settled: at a charge of 0, a further hole may well be held like the one before it, but this method can't show by how much. Whatever that state's energy, the charges +1 and −1 cross 1.22 eV above the valence-band top and 3.61 eV below the conduction-band bottom, so the acceptor level is at least that deep. The charge of +1 may not be stable at all, since the state at a charge of 0 may lie lower. (−1/−2) lies 1.45 eV above the valence-band top and 3.39 eV below the conduction-band bottom.", "Counting from the valence-band top, the study from r²SCAN's energies, in the same gap, has (+2/−1) unsettled at 0.81 eV; (−1/−2) at 2.08 eV. That study's energy at a charge of −1 isn't plain r²SCAN's, whose self-interaction tends to spread a carrier. The trapped hole's energy is taken from its orbital, as calculated in the same structure without that carrier. Not all of that study's levels are settled.", "At a charge of −2, its 7 nearest O (at first 2.30 to 2.61 Å away) move by up to 0.3 Å outwards. At a charge of −1, with one unpaired electron and 79% of the atoms' spin on one O, its 7 nearest O (at first 2.30 to 2.61 Å away) move about 0.1 Å outwards. At a charge of +1, with one unpaired electron and 75% of the atoms' spin on one O, one O atom nearby moves 2.3 Å, into the empty site, and then has 1 O at 1.38 Å. At a charge of +2, one O atom nearby moves 2.1 Å, into the empty site, and then has 2 O at 1.39 to 1.64 Å.", "At a charge of +1, HSE06 leaves a force of 1.5 eV/Å, net of any in the perfect cell, on an atom, so that state might gain up to some tenths of an eV by relaxing. With self-interaction taken out, the study in r²SCAN traps a hole 2.08 eV from the valence-band top, at a charge of −1. Methods can differ by half an eV or more on such a carrier, even on one structure.", "The study in r²SCAN has these doubts, which the hybrid hasn't tested. With the Fermi level at the valence-band top, Sn on Ca's site and a distant vacancy of Sn together cost 2.2 eV less, so there this vacancy may turn into such a pair.", "HSE06 often makes so wide a gap too narrow, by a few tenths of an eV or, in the widest, by over 2 eV, so levels may lie further from one edge or both than is given, and one just inside the true gap may be missed."]}, "run_times": {"this_property": ["Our DFT code, HSE06 single point with band energies (60 atoms, 8 k-points, bands at 1 k-point): 2.9 min on 32 vCPUs (Intel Xeon).", "Our DFT code, r²SCAN single point with band energies (60 atoms, 30 k-points, bands at 4 k-points): 17 s on 16 vCPUs (Intel Xeon).", "Our DFT code, r²SCAN DFPT Γ-point phonons, permittivity and Born charges with their ground state (60 atoms, 12 k-points, further k-points of its own for the field's response): 10 s on one H100 GPU.", "pydefect, finite-size charge corrections, 55 runs: 2 to 9 s each on 4 vCPUs (AMD EPYC), summing to 2.8 min.", "Its runs, timed or not, include those on the perfect crystal, and the semilocal search for the defect's structures."]}}